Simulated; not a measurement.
{"step": "CH3CH2C* → CH3CHC* + H*", "face": "γ-TiAl(110)", "about": "Part of a network of reactions for the thermal atomic layer deposition of TiAl on itself. The slab was cut from the crystal at rev-vdW-DF2's lattice (a = 2.808, c = 4.064 Å), and is 8.4 Å thick, with its lowest 57% of atoms held and Al outermost. Its indices are those of the usual four-atom cell, whose a is √2 times that one. In rev-vdW-DF2 it had the lowest surface energy, by only 1 to 3%, of 8 endings of 5 low-index faces that aren't polar, each in its smallest cell, at chemical potentials midway between those of the film's equilibria with its two neighbouring solids. In rev-vdW-DF2's tests of this slab with Cl, CO and an adatom, a finer k-mesh than the energies' moved an energy of adsorption by up to 0.02 eV (1.3%), a wider cell (where the site was the same) by 0.02 eV (1.4%), and more held layers by 0.09 eV (6.0%), where the percentages are of those energies' mean size. The film is taken to be this form of the crystal, though it may grow in another, or be amorphous. The clean slab has no moment in rev-vdW-DF2, but r²SCAN+rVV10 has a magnetic state that is 5 meV an atom lower, which isn't used.", "method": "Plane-wave PAW DFT in our DFT code. rev-vdW-DF2 made the structures and vibrations, from starts that learned potentials proposed, and r²SCAN+rVV10, optB88-vdW and RPBE are single points on those structures. optB88-vdW is close kin to rev-vdW-DF2, so their agreement shows little, and RPBE has no dispersion, so it binds large fragments too weakly. A star marks what is adsorbed. Each fragment is alone in its cell on a clean face, where a film that grows is crowded and rough. Energies are electronic, with no zero-point energy unless they say so. The slab is Al48Ti36, with its lowest 48 atoms held, in a cell of 1.37 nm² by 25 Å, with a dipole correction. Its k-mesh is 2×2 shifted for structures and 3×3 for energies, which are extrapolated from a Gaussian smearing of 0.2 eV. Each energy had a search for lower electronic states. rev-vdW-DF2's also tested for a magnet, and the other methods have spin only where it found one. Wavenumbers are with the slab held still, so by the reduced mass the stretch of a bond to one of its atoms is too low, by up to about half where that atom is much the lighter. Reactants and products are each at their lowest found, and apart, from runs that aren't among those timed here. Atoms count as bonded within 1.22 times the sum of their covalent radii plus 0.1 Å, and hollows of different stacking aren't told apart.", "search": "The learned potential PET-MAD began 18 scans and 40 guesses with the bonds half made, and refined the lowest, which it also tried at 24 other places. Another learned potential climbed from 32 copies of the lowest tops. DFT tried 3 of the lowest paths, and a lower one may exist. Moves between sites and conformers are taken to be faster than the step. One calculator jumped between all these structures, which is the likely cause of any warning on its trajectory's energy.", "known_errors": ["Against 15 barriers of small molecules on Ru, Rh, Ir and NiAl, derived from measurements (three are those of functionals that match molecular beams, one of them RPBE), the mean absolute error was 0.41 eV (46% of the mean size) in rev-vdW-DF2, 0.50 (55%) in r²SCAN+rVV10, 0.35 (39%) in optB88-vdW and 0.16 (18%) in RPBE. On average rev-vdW-DF2 put the 7 from the gas 0.56 eV (77%) too low, the 5 splittings on the surface 0.29 eV (31%) too low and the 3 recombinations 0.28 eV (22%) too high. In rev-vdW-DF2, 29 differences between them of over 0.2 eV (0.87 on average) were 58% off, and 86% had the right sign. So rev-vdW-DF2 missed our pass mark (0.2 eV and 25%, with differences under 50% off and 85% right in sign). RPBE met it. Trends between faces are barely tested. No measured case had a halogen, a precursor or a large ligand, or was on Mo or a silicide.", "A random 162 steps were searched again on PET-MAD alone, about three times as hard and from another seed. In rev-vdW-DF2 its top was over 0.1 eV lower (about 14% of a typical barrier) in 24, and that much higher in 11. Only 10 of the lower ones were converged saddles that lead to the products, and those were at most 0.5 eV lower.", "As a test of the program alone, VASP made r²SCAN+rVV10 single points on the same structures for 1099 steps of smaller fragments without spin. Its barriers differed from our DFT code's by a mean 0.004 eV (0.6% of their mean size), and by at most 0.03."], "outcome": "The top is a saddle that was converged on DFT's forces, with a negative curvature along its mode. DFT relaxations from its two sides gave the structures before and after it. Those could stop at 0.05 eV/Å, so either may be a shelf and no true minimum.", "top_above_the_reactants_eV": {"rev-vdW-DF2": 0.91, "r²SCAN+rVV10": 0.97, "optB88-vdW": 0.98, "RPBE": 1.06, "range": "0.15 eV, 15% of their mean size (0.07 eV without RPBE)"}, "reaction_energy_eV": {"rev-vdW-DF2": -0.03, "r²SCAN+rVV10": 0.0, "optB88-vdW": -0.03, "RPBE": 0.08, "range": "0.11 eV, of values near zero (0.03 eV without RPBE)", "signs": "too near zero to tell"}, "rates": {"about": "By transition-state theory, at kT/h over the highest in free energy of the top and the two sides, with no tunnelling, diffusion or count of equivalent paths. Where two fragments meet, a constant is per site, and is to be multiplied by both coverages. The adsorbate's atoms vibrate harmonically on a rigid slab, with imaginary modes and those under 50 cm⁻¹ raised to that, which understates the entropy of what is loosely bound.", "°C": [200, 300, 400], "forward": {"rev-vdW-DF2_zero_point_change_to_the_top_eV": -0.16, "rev-vdW-DF2_prefactor_over_the_top_at_300_°C_per_s": "3.0e+12", "log10_rate_constant_per_s": {"rev-vdW-DF2": [4.5, 5.9, 6.9], "r²SCAN+rVV10": [3.8, 5.4, 6.5], "optB88-vdW": [3.7, 5.3, 6.4], "RPBE": [2.8, 4.6, 5.8], "range": [1.7, 1.3, 1.1], "range_without_RPBE": [0.8, 0.6, 0.5]}}, "backward": {"rev-vdW-DF2_zero_point_change_to_the_top_eV": -0.02, "rev-vdW-DF2_prefactor_over_the_top_at_300_°C_per_s": "6.4e+12", "log10_rate_constant_per_s": {"rev-vdW-DF2": [3.0, 4.7, 6.0], "r²SCAN+rVV10": [2.7, 4.5, 5.8], "optB88-vdW": [2.2, 4.1, 5.4], "RPBE": [2.6, 4.4, 5.7], "range": [0.8, 0.6, 0.6], "range_without_RPBE": [0.8, 0.6, 0.6]}}}, "in_rev-vdW-DF2": {"apart": {"CH3CH2C*": "C to 2 Al and 2 Ti", "CH3CHC*": "C to 2 Al and 2 Ti; C to 1 Al", "H*": "H to 1 Al and 2 Ti"}, "along_the_path": {"before": {"eV_against_the_top_on_the_structures_mesh": -0.92, "parting_C2–H3_Å": 1.11, "bonded": "C to 2 Al and 2 Ti"}, "top": {"eV_against_the_top_on_the_structures_mesh": 0.0, "parting_C2–H3_Å": 1.53, "bonded": "C to 2 Al and 2 Ti; C to 1 Ti; H to 1 Ti"}, "after": {"eV_against_the_top_on_the_structures_mesh": -0.66, "parting_C2–H3_Å": 2.81, "bonded": "C to 2 Al and 2 Ti; H to 1 Al and 2 Ti"}}, "at_the_top": {"bonds_to_the_slab_Å": {"C1–Ti(s)": [2.05, 2.18], "C1–Al(s)": [2.17, 2.2], "C2–Ti(s)": [2.55], "H3–Ti(s)": [1.91]}, "own_bonds_Å": {"C1–C2": 1.44, "C2–H4": 1.12, "C2–C5": 1.52, "C5–H6": 1.1, "C5–H7": 1.1, "C5–H8": 1.1}, "bader_charge_e": -2.07, "bader_charges_e": {"C1": -1.58, "C2": -0.12, "H3": -0.34, "H4": -0.05, "C5": 0.01, "H6": 0.02, "H7": -0.03, "H8": 0.01}, "work_function_eV": {"clean": 4.29, "with_it": 3.93}, "d_band_centre_of_the_bonded_atoms_when_clean_eV": 1.13, "largest_move_of_a_slab_atom_Å": 0.23, "wavenumbers_cm-1": "996i 106 120 161 255 280 355 468 556 649 896 962 1029 1053 1206 1332 1353 1405 1423 1437 2738 2898 2965 2985", "structure_Å": "C1 0.00 0.00 0.41; C2 -0.19 -1.05 1.38; H3 -0.26 -2.37 0.60; H4 -1.21 -1.17 1.80; C5 0.77 -1.35 2.52; H6 0.53 -0.70 3.38; H7 1.83 -1.18 2.26; H8 0.68 -2.40 2.86; Ti(s) -0.02 -1.55 -1.11; Ti(s) -0.01 1.28 -1.18; Al(s) 2.13 0.00 0.02; Al(s) -2.17 0.05 0.02"}}, "run_times": ["a search for a fragment's poses with the learned potential PET-MAD (92 atoms): 422 s on 16 vCPUs (AMD EPYC).", "a search for a step's saddles with the learned potential PET-MAD (92 atoms): 1,250 s on 16 vCPUs (AMD EPYC).", "rev-vdW-DF2 search for a saddle and its ends in our DFT code, with the learned potential PET-MAD choosing the steps, 2 runs (92 atoms): 529 to 877 s each on 16 vCPUs (AMD EPYC).", "rev-vdW-DF2 relaxation of a slab in our DFT code (84 atoms): 24 s on 16 vCPUs (AMD EPYC).", "rev-vdW-DF2 single point on a slab in our DFT code, with a search for lower electronic states, 3 runs (84 to 92 atoms): 22 to 261 s each on 16 vCPUs (AMD EPYC).", "r²SCAN+rVV10 single point on a slab in our DFT code, with a search for lower electronic states, 2 runs (84 to 92 atoms): 85 to 158 s each on 16 vCPUs (AMD EPYC).", "optB88-vdW single point on a slab in our DFT code, with a search for lower electronic states, 2 runs (84 to 92 atoms): 35 to 72 s each on 16 vCPUs (AMD EPYC, Intel Xeon).", "RPBE single point on a slab in our DFT code, with a search for lower electronic states, 2 runs (84 to 92 atoms): 26 to 67 s each on 16 vCPUs (AMD EPYC).", "searches for saddles and their ends with a learned potential, and not DFT (92 atoms): 22 s on one shared H100.", "rev-vdW-DF2 force constants of an adsorbate by finite differences in our DFT code, 2 runs (92 atoms): 351 to 548 s each on 16 vCPUs (AMD EPYC)."]}